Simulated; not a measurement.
{"formula": "Mg2Pt5B", "space_group": "I4mm", "property": "orbital make-up of the electronic states", "method": {"name": "r²SCAN, with Löwdin's projections of the states", "program": "our DFT code", "known_error": "In our tests on 61 crystals, our DFT code and VASP agreed within 0.05 eV on a centre and 1 point on a share nine times in ten, but another choice of orbitals often changes a share by 10 to 60% of itself, and typically moves a centre by 0.1 eV, or by 0.3 for an early metal's d and 0.7 for a metal's p."}, "notes": ["Our DFT code projects the states on free atoms' orbitals, made orthogonal by Löwdin's method, and our own script averages over energy, so counts and shares are approximate.", "A shell's centre is the mean energy of the middle 80% of its filled states, over all its element's atoms, and its marks are the means around their 10% and 90% points. Its count includes its share of the bonds, so a formally empty shell has one too.", "Energies are from the Fermi level, and states are counted down to −12 eV, or −17 for B 2p. A shell may have gaps between its marks, so its centre is a mean and needn't be a level. Weight in a distant band can pull a mark far out, and the centre too.", "Densities of states are of both spins, and are converged to about 5%, except beside narrow peaks and in dips. Those at the Fermi level are averaged over about 0.1 eV, so beside a steep edge they take in its tail.", "The rest of the states lies in shells that aren't named, such as most elements' outer s, or in no orbital, as between the atoms. Most metals' empty p shells aren't projected on, so their neighbours' counts and shares take in part of that weight.", "These states are calculated without spin–orbit coupling, which would split Pt 5d."], "values": {"filled_shells": {"Pt 5d": {"electrons_per_atom": 9.1, "centre_eV": -3.43, "lower_mark_eV": -5.8, "upper_mark_eV": -1.4}, "B 2p": {"electrons_per_atom": 2.5, "centre_eV": -5.38, "lower_mark_eV": -7.5, "upper_mark_eV": -1.4}}, "states_at_the_fermi_level_per_eV_per_atom": 0.36, "mean_states_per_eV_per_atom_in_ranges_from_the_fermi_level": {"−1.5 to 0 eV": 0.51, "−0.3 to 0 eV": 0.43, "0 to 0.3 eV": 0.25, "0 to 1.5 eV": 0.25}, "shares_at_the_fermi_level_percent": {"Pt 5d": 72, "B 2p": 5, "the rest": 23}, "states_at_the_fermi_level_per_eV_per_atom_of_its_element": {"Pt 5d": 0.41, "B 2p": 0.15}}, "structure": {"cell": {"a": 5.604, "c": 8.042}, "sites": [["Mg", "4b", 0, 0.5, 0], ["Pt", "2a", 0, 0, 0.0081], ["Pt", "8c", 0.242, 0.242, 0.2506], ["B", "2a", 0, 0, 0.7439]], "relaxed_in": "r²SCAN", "starting_structure": "a calculated one from the Alexandria database"}, "ground_state": {"method": "r²SCAN", "program": "our DFT code", "energy_above_hull_meV_per_atom": 34, "magnetic_order": "none"}, "notes_on_the_results": {"notes": ["Within 1.5 eV of the Fermi level the density of states, per eV and atom and averaged over about 0.1 eV, is highest (0.92) at the lower end of that range. Within 1.5 eV of the Fermi level it is lowest (0.090) at +0.55 eV."]}, "run_times": {"this_property": ["Our DFT code, r²SCAN single point with density of states (8 atoms, 9×9×9 k-mesh, 16×16×16 k-mesh for the density of states): 24 s on 16 vCPUs (AMD EPYC)."]}}